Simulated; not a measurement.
{"formula": "WSe2", "space_group": "P6_3/mmc", "property": "lattice thermal conductivity", "of": {"temperature_K": 600}, "method": {"name": "the phonons' Boltzmann equation with three-phonon, four-phonon and isotope scattering, and wave-like tunnelling between branches, on forces from r²SCAN+rVV10", "program": "The DFT code, phono3py 4.13 and FourPhonon 1.3, with our own scripts for the force constants", "known_error": "In our test of r²SCAN+rVV10 near 300 K on 14 crystals of layers or chains, and none of molecules, it was typically a factor of 1.4 from the measured value, and mostly too high."}, "notes": ["The conductivity is a mean over directions, for the perfect lattice as it is at 0 K, whether or not that survives to this temperature.", "The force constants were fitted to the forces in 92 randomly displaced supercells, with Born charges found by perturbation theory with r²SCAN.", "Across weak bonds the value is the least sure: in three layered crystals, other random supercells moved it by 11 to 24%, and the ratio of the best direction to the worst by up to 37%.", "The strongest bonds set the cubic forces' share, which says little of a loosely held atom.", "The carriers' medians are weighted by the heat that each mode carries, and that of the free path needn't be the product of the other two. These medians follow whichever modes still carry the heat, so more scattering can raise them.", "The carriers' speed along a direction is only its part that way, and the figures that name no direction are of the mean.", "Branches are counted from the lowest at each wavevector.", "The phonons' mesh has 2,205 wavevectors, and a listed mode's share of the heat is that of all its equivalent wavevectors together. The modes nearest Γ also stand for the longer waves that the mesh misses, so their shares, and those of the lowest frequencies, depend on the mesh.", "The grains' walls are taken to scatter every phonon.", "Wavevectors q are in the reciprocal axes of the conventional cell.", "The values leave out spin–orbit coupling.", "The remaining notes are on the crystal's structure and ground state.", "The gap in r²SCAN+rVV10 is typically 20 to 30% too narrow, by our tests."], "structure": {"cell": {"a": 3.3, "c": 13.15}, "sites": [["W", "2c", "1/3", "2/3", 0.25], ["Se", "4f", "1/3", "2/3", 0.6233]], "relaxed_in": "r²SCAN+rVV10", "starting_structure": "a measured one from the Crystallography Open Database"}, "values": {"conductivity_W_per_m_K": 19, "conductivity_by_axis_W_per_m_K": {"a": 28, "b": 28, "c": 1.1}, "isotopically_pure_conductivity_W_per_m_K": 20, "conductivity_in_100_nm_grains_W_per_m_K": 11, "lattice_thermal_diffusivity_mm2_per_s": 9.6, "isochoric_heat_capacity_MJ_per_m3_K": 1.97, "heat_carriers": {"median_free_path_nm": 68, "median_speed_km_per_s": 2.6, "median_lifetime_ps": 23, "percent_of_heat_capacity_that_carries_half_the_heat": 3.9}, "heat_carriers_along_the_best_direction": {"median_speed_km_per_s": 2.2, "median_lifetime_ps": 23, "percent_of_heat_capacity_that_carries_half_the_heat": 2.6}, "heat_carriers_along_the_worst_direction": {"median_speed_km_per_s": 1.1, "median_lifetime_ps": 47, "percent_of_heat_capacity_that_carries_half_the_heat": 0.19}, "frequency_below_which_heat_is_carried_cm-1": {"50%": 69, "90%": 110}, "percent_of_heat_by_frequency_cm-1": {"0 to 40": 20, "40 to 60": 20, "60 to 80": 19, "80 to 100": 22, "100 to 120": 14, "120 to 140": 3, "over 140": 3}, "percent_of_heat_by_branch": {"1": 16, "2": 14, "3": 16, "4": 17, "5": 19, "6": 15, "7 to 18": 3}, "modes_that_carry_the_most_heat": [{"branch": 4, "at": "q = (1/21, 0, 1/5)", "equivalent_wavevectors": 12, "frequency_cm-1": 27, "speed_km_per_s": 4.4, "lifetime_ps": 84, "percent_of_heat": 2.6}, {"branch": 3, "at": "q = (1/21, 0, 0)", "equivalent_wavevectors": 6, "frequency_cm-1": 26, "speed_km_per_s": 4.6, "lifetime_ps": 99, "percent_of_heat": 1.9}, {"branch": 5, "at": "q = (1/21, 0, 2/5)", "equivalent_wavevectors": 12, "frequency_cm-1": 29, "speed_km_per_s": 3.8, "lifetime_ps": 60, "percent_of_heat": 1.2}, {"branch": 5, "at": "q = (2/21, 1/21, 1/5)", "equivalent_wavevectors": 24, "frequency_cm-1": 66, "speed_km_per_s": 4.0, "lifetime_ps": 25, "percent_of_heat": 1.2}, {"branch": 5, "at": "q = (2/21, 1/21, 2/5)", "equivalent_wavevectors": 24, "frequency_cm-1": 66, "speed_km_per_s": 3.9, "lifetime_ps": 24, "percent_of_heat": 1.1}, {"branch": 6, "at": "q = (2/21, 1/21, 2/5)", "equivalent_wavevectors": 24, "frequency_cm-1": 67, "speed_km_per_s": 3.8, "lifetime_ps": 26, "percent_of_heat": 1.1}, {"branch": 6, "at": "q = (2/21, 1/21, 1/5)", "equivalent_wavevectors": 24, "frequency_cm-1": 67, "speed_km_per_s": 3.7, "lifetime_ps": 25, "percent_of_heat": 1.0}, {"branch": 5, "at": "q = (2/21, 0, 1/5)", "equivalent_wavevectors": 12, "frequency_cm-1": 51, "speed_km_per_s": 4.3, "lifetime_ps": 39, "percent_of_heat": 1.0}], "heat_capacity_weighted_anharmonic_linewidth_percent_of_frequency": 0.48, "cubic_forces_at_classical_thermal_displacements_percent_of_harmonic": 17, "four_phonon_percent_of_heat_carrying_phonons_scattering": 5, "tunnelling_percent_of_conductivity": 0}, "measured": ["The measured thermal conductivity of the lattice is 2.45 W/(m K), along c, by time-domain thermoreflectance, on a single crystal (Qian et al., arXiv:1802.10009, 2018).", "The measured thermal conductivity of the lattice is 40 W/(m K), in the basal plane, by time-domain thermoreflectance, on a single crystal (Qian et al., arXiv:1802.10009, 2018).", "Defects scatter too, so a real sample's value tends to lie below a perfect crystal's."], "ground_state": {"method": "r²SCAN+rVV10", "program": "dft", "energy_above_hull_meV_per_atom": 0, "magnetic_order": "none"}, "notes_on_the_results": {"notes": ["The conductivity would be 7% higher without four-phonon scattering, and 18% lower in the relaxation-time approximation.", "Our own correction for the longest sound waves, which phono3py's mesh samples poorly, gives 3% of the conductivity.", "A separate calculation of its harmonic spectrum, by frozen waves, found no imaginary mode at its own wavevectors."]}, "run_times": {"this_property": ["Drawing of randomly displaced supercells: 1 s on 4 vCPUs (AMD EPYC).", "r²SCAN+rVV10 single point, 76 runs: from 20 s (24 atoms, 20 k-points) to 54 s (30 atoms, 20 k-points) on 16 vCPUs, summing to 43 min.", "r²SCAN+rVV10 single point, 20 runs: from 44 s (18 atoms, 20 k-points) to 1.8 min (24 atoms, 15 k-points) on 4 vCPUs, summing to 21 min.", "r²SCAN DFPT permittivity and Born charges with their ground state (6 atoms, 128 k-points, 128-point k-mesh for the field's response in a reduced basis): 79 s on 4 vCPUs (AMD EPYC).", "phono3py and FourPhonon, phonon Boltzmann transport with three-phonon scattering and randomly sampled four-phonon processes, after a fit of force constants to given forces (6 atoms, 2,205 three-phonon q-points): 5.6 min on 16 vCPUs (AMD EPYC).", "Together these used 14 vCPU-hours."]}}